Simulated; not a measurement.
{"formula": "Bi2NiRuO8", "space_group": "Cmmm", "property": "refractive index and optical absorption", "method": {"name": "r²SCAN+U by independent particles, moved to HSE06's gap, without excitons, local fields, phonons or spin–orbit coupling", "program": "dft", "known_error": "We have no test on magnets, and in our tests on 54 other crystals with direct gaps over 1.2 eV, it missed the refractive index measured below the gap by 3% on average."}, "notes": ["Spin–orbit coupling, which is left out, may change the gap and this spectrum.", "The onsets share the error of HSE06's gap. In our tests on 44 magnetic insulators of 3d metals, HSE06 missed the measured gap, mostly an edge of absorption, by 0.7 eV on average, and was usually too wide.", "The remaining notes are on the crystal's structure and ground state.", "The magnetic orders were compared without spin–orbit coupling, which is strong on Ru, and can change which is lowest.", "r²SCAN+U can choose the wrong magnetic order, or give one to a crystal that really has none."], "caution": "Some of these results are doubtful; see the notes after them.", "values": {"refractive_index_at_long_wavelengths": 3.26, "electronic_permittivity": 10.6, "refractive_index_at_589_nm": 2.64, "refractive_index_at_589_nm_by_polarisation": {"along a": 2.44, "along b": 2.18, "along c": 3.53}, "birefringence_at_long_wavelengths": 0.868, "birefringence_at_589_nm": 1.208, "abbe_number": null, "onset_of_direct_absorption_at_1_per_μm_eV": 1.17, "onset_above_band_gap_eV": 0.3, "onset_of_direct_absorption_at_10_per_μm_eV": 1.43, "direct_absorption_at_589_nm_per_μm": 40, "efficiency_of_an_ideal_solar_cell_0.5_μm_thick_by_direct_absorption_percent": 22.5}, "structure": {"cell": {"a": 6.623, "b": 6.685, "c": 6.612}, "sites": [["Bi", "4k", 0, 0, 0.246], ["Ni", "2b", 0.5, 0, 0], ["Ru", "2c", 0.5, 0, 0.5], ["O", "4i", 0, 0.2033, 0], ["O", "4j", 0, 0.2071, 0.5], ["O", "8o", 0.3179, 0, 0.2627]], "relaxed_in": "r²SCAN+U (U = 2.4 eV on Ni)", "starting_structure": "a calculated one from the Alexandria database"}, "ground_state": {"method": "r²SCAN+U", "program": "dft", "energy_above_hull_meV_per_atom": 55, "magnetic_order": "antiferromagnetic"}, "notes_on_the_results": {"notes": ["Every transition is moved up by 0.79 eV, which makes the least direct gap 1.07 eV, as in HSE06. The band gap in HSE06 is 0.87 eV, and without phonons nothing is absorbed between the two.", "The transition across r²SCAN+U's least direct gap is forbidden or nearly so: its Kane energy 2|p|²/m is under 0.01 eV. The first transition at that point whose mean Kane energy is 1 eV or more lies 2.07 eV higher.", "Some polarisation reaches 1 per μm at 1.11 eV, and at 1.38 eV all of them do, a spread of 0.27 eV. By axis, it is first reached at 1.27 eV along a, 1.38 eV along b and 1.11 eV along c.", "Up to 8 eV, the mean ε₂, smoothed by 0.1 eV, has peaks of 13 at 1.8 eV and 7.4 at 3.3 eV.", "Light of 589 nm lies above the direct gap, so the index there is the real part of a complex one, which we haven't tested and which can change fast with the wavelength. The mean index doesn't rise from 656 nm to 486, where it is 3.21 and 2.46, so it has no Abbe number.", "Sunlight (AM1.5G) offers 52.1 mA/cm² above the band gap of 0.87 eV, of which a film 500 nm thick on a mirror, with no reflection at its front, absorbs 42.2 by direct transitions. With only the radiative loss of a perfect absorber with that gap, a film's efficiency would be 22.5%. That is as uncertain as the absorption near the edge.", "The shift exceeds the gap that it corrects, so the strength of the absorption near the edge is uncertain. Where that absorption is strong, the index is uncertain too, even at long wavelengths. In a magnet one shift for all transitions is crude, and those within an ion's own shell, which colour many such crystals, are missing. Its magnetic order, with its orbitals, has less symmetry than the given structure, and so adds to any difference between polarisations. Domains, or warmth, would average that part out. With Bi, spin–orbit coupling could lower the edge by anything from almost nothing to about 1.2 eV, and no value from this spectrum is corrected for that. If p, d or f levels of Bi form a band edge, spin–orbit coupling mixes them, which can brighten a weak or forbidden transition, though not one that parity forbids, and can shrink the spread between polarisations.", "The order of its spins splits polarisations that the given structure makes alike, so the spread of the onsets is unsure, and the birefringence may owe something to that order.", "HSE06 can hold up moments and open a false gap in a compound of a 4d or 5d metal that is really a metal, as many ruthenates and molybdates are.", "The remaining notes are on the crystal's structure and ground state.", "In its magnetic order, a distortion shifts atoms by up to 0.03 Å, which is averaged out in the structure that is given.", "The crystal has moments on Ru, which has no U, and in our tests on such compounds so narrow a gap in r²SCAN+U was typically a seventh of HSE06's."]}, "run_times": {"this_property": ["HSE06 single point with band energies, 2 runs (24 atoms, 30 k-points, bands at 10 k-points, spin-polarised): 57 to 59 s each on 16 vCPUs (AMD EPYC).", "PBEsol+U single point, 6 runs (24 atoms, 12 k-points, spin-polarised): 6 to 14 s each on 4 vCPUs (AMD EPYC), summing to 72 s.", "PBEsol+U search for the lowest filling of the orbitals (24 atoms, 12 k-points, spin-polarised, light settings): 40 s on 4 vCPUs (AMD EPYC).", "r²SCAN+U single point with independent-particle optics (24 atoms, 140 k-points, 70-point k-mesh for the optics, 198 bands, k·p interpolation between the k-points, spin-polarised): 92 s on 16 vCPUs (AMD EPYC).", "r²SCAN+U single point with independent-particle optics (24 atoms, 140 k-points, 1 k-point for the optics, 48 empty bands, spin-polarised): 41 s on 16 vCPUs (AMD EPYC).", "Together these used 74 vCPU-minutes."]}}